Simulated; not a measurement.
{"formula": "K2AgPbF8", "space_group": "P-1", "property": "effective masses", "method": {"name": "r²SCAN without spin–orbit coupling or phonons, as the bare bands' conductivity masses, averaged over each edge's carriers at 300 K", "program": "The DFT code and BoltzTraP2 26.3.1"}, "notes": ["A carrier's mass is the harmonic mean over directions.", "The distance to the next band is the least at one k-point, among the states within 0.1 eV of the edge.", "A density-of-states mass is that of one band with both spins which would hold as many carriers.", "The moments are held in their order, which a real crystal may have lost at 300 K. Another order, even of nearly the same energy, can halve or double a heavy mass.", "Values are capped at 50 mₑ. A heavier mass is only rough, and the interpolation's noise can make it far too light.", "Coordinates of k are in the reciprocal axes of the conventional cell.", "The remaining notes are on the crystal's structure and ground state.", "r²SCAN can choose the wrong magnetic order, or give one to a crystal that really has none."], "caution": "Some of these results are doubtful; see the notes after them.", "values": {"electron_mass_mₑ": 8.7, "electron_masses_by_direction_mₑ": {"at 7° from the normal to the ab plane": 4.2, "at 7° from [1−10]": 12, "at 12° from [110]": 38}, "electron_density_of_states_mass_mₑ": 5.5, "effective_density_of_conduction_states_at_300_K_per_cm3": 3.3e+20, "conduction_bottom_at": "Γ", "distance_to_the_next_conduction_band_of_its_spin_eV": 1.12, "distance_to_the_conduction_bottom_of_the_other_spin_eV": 1.08, "hole_mass_mₑ": 17, "hole_masses_by_direction_mₑ": {"at 7° from [1−10]": 7.4, "at 15° from the normal to the ab plane": 37, "at 17° from [110]": "over 50"}, "hole_density_of_states_mass_mₑ": 8.5, "effective_density_of_valence_states_at_300_K_per_cm3": 6.2e+20, "valence_top_at": "zone-boundary point k = (0, 0.5, 0.5)", "distance_to_the_next_valence_band_of_its_spin_eV": 0.83, "distance_to_the_valence_top_of_the_other_spin_eV": 0.74}, "structure": {"cell": {"a": 4.732, "b": 5.899, "c": 7.649, "alpha": 85.43, "beta": 88.66, "gamma": 85.14}, "sites": [["K", "2i", 0.4336, 0.4971, 0.7495], ["Ag", "1a", 0, 0, 0], ["Pb", "1b", 0, 0, 0.5], ["F", "2i", 0.1093, 0.2698, 0.3299], ["F", "2i", 0.1177, 0.1393, 0.7359], ["F", "2i", 0.324, 0.7581, -0.0007], ["F", "2i", 0.3745, 0.802, 0.4728]], "relaxed_in": "r²SCAN", "starting_structure": "a calculated one from the Alexandria database"}, "ground_state": {"method": "r²SCAN", "program": "dft", "energy_above_hull_meV_per_atom": 49, "magnetic_order": "ferromagnetic", "kind_of_order_is_decided_in_this_method": false}, "notes_on_the_results": {"notes": ["Holes, whose edge lies at the zone-boundary point k = (0, 0.5, 0.5): 7.42 mₑ at 7° from [1−10], 37.3 at 15° from the normal to the ab plane and 68 at 17° from [110], with a harmonic mean of 17.0. Their density-of-states mass, that of one band with both spins which would hold as many carriers as all their valleys do, is 8.50 mₑ. At the edge's own wavevector, the next band of its spin lies 0.94 eV lower. Among the states within 0.1 eV of the edge, that vertical distance falls to about 0.83 eV. The other spin's edge lies about 0.74 eV lower.", "The gap of these bands, 1.16 eV, is well under HSE06's, 2.78, so their edges may be other states than the real ones, or have other shapes.", "The remaining notes are on the crystal's structure and ground state.", "The magnetic order is undecided, since the lowest states are too close to rank with confidence.", "The gap depends on the order: in r²SCAN and on the same k-points, another state, with opposed spins and no net moment, has a gap that is 0.12 eV wider.", "Without a U, the gap in r²SCAN of a compound with moments on an open d shell can be several times too narrow."], "on_the_method": {"known_error": "We have no test on magnets or on bands as narrow as its electrons' and holes', whose masses depend strongly on the functional, and whose real carriers often hop as small polarons."}}, "run_times": {"this_property": ["r²SCAN single point with band energies, 4 runs (12 atoms, 192 k-points, spin-polarised): from 39 s (bands at 127 k-points) to 60 s (bands at 320 k-points) on 16 vCPUs (Intel Xeon), summing to 3.5 min.", "BoltzTraP2, band interpolation and Boltzmann transport (12 atoms, 2 bands, 384 irreducible k-points): 2 s on 4 vCPUs (AMD EPYC).", "Together these used 57 vCPU-minutes."]}}